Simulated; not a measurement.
{"film": "Mo", "face": "Mo(110)", "precursor": "MoO2(acac)2", "co_reactants": ["N2O"], "abbreviations": {"Hacac": "acetylacetone (enol), C5H8O2", "acac": "acetylacetonate, C5H7O2"}, "about": "A calculated cycle of thermal atomic layer deposition (ALD), in growth on one face of the film itself, so it says nothing of nucleation on another material. Its values are calculated, and use a measurement only where they say so. The precursor and the process may never have been tried, and volatility wasn't calculated. * marks an adsorbed species, (g) a gas and (s) a solid. Formulas show which atoms are joined, and no multiple bonds.", "caveat": "In rev-vdW-DF2's tests of this slab with Cl, CO and an adatom, a finer k-mesh than the energies' moved an energy of adsorption by up to 0.03 eV (1.5%), a wider cell (where the site was the same) by 0.02 eV (0.8%), and more held layers by 0.02 eV (0.9%), where the percentages are of those energies' mean size.", "series": ["Thermal ALD on Mo(110) with N2O, in which the metal's precursor changes", "Thermal ALD on Mo(110) from MoO2(acac)2, in which the co-reactant changes", "Thermal ALD from MoO2(acac)2 and N2O, in which the film or its face changes"], "conditions": "MoO2(acac)2 at 10 Pa for 2 s, then N2O at 100 Pa for 10 s, each followed by 5 s in vacuum.", "method": {"slab": "The slab was cut from the crystal at rev-vdW-DF2's lattice (a = 3.149 Å), and is 6.7 Å thick, with its lowest 50% of atoms held.", "dft": "Plane-wave PAW DFT in our DFT code. Each adsorbed fragment and each step was calculated alone on a slab about 11 to 14 Å wide. Learned potentials proposed poses and paths, and rev-vdW-DF2 gave the structures and the adsorbates' harmonic vibrations. r²SCAN+rVV10, optB88-vdW and RPBE are single points on those. optB88-vdW is close kin to rev-vdW-DF2, so their agreement shows little. RPBE has no dispersion, and can leave a molecule unbound on those structures, which acts as a false barrier to its landing, so its kinetics means little for bulky precursors.", "network": "The steps were listed by rule: the loss of each ligand, the scissions of small fragments, chosen transfers of H and of ligands, and the ways to volatile products. A step outside that list may be faster. A metal complex or silane that any of our cycles doses is taken only in the pose in which it lands, even where a step makes it on the face. Some have a form that is lower by 0.2 to about 2 eV, so such a step can be far too slow. A larger ligand breaks down only by the one or two routes that a rough search with the learned potential PET-MAD found easiest, and takes H in one order. That choice matters: for one Ru precursor, adding other cycles' carbon fragments cut the growth 7 to 600 times, and the precursor's own deposition thousands of times.", "rates": "Harmonic transition-state theory, on the adsorbates' own modes less a saddle's lowest, with those under 50 cm⁻¹ raised to that, and ideal gases with their full entropy. There's no tunnelling, and equivalent paths count once. Diffusion and a molecule's landing in its adsorbed state are assumed to have no barrier. An atom joins or leaves a solid, with no barrier, as a bare adatom. On a flat face a lone one usually lies well above the solid, so the last ligand may leave more easily at a real step or island. A metal atom can also do so with one of the face's O, as at a kink, and in a further run with one halogen. Either can give etching, which may or may not be real. Where DFT's layers of a compound film's own elements, or of Al or Zn, gather into islands, atoms also pass straight between those and the solids, which can speed etching as well as growth, though a step's values are a lone adatom's. Other atoms first have to leave theirs.", "simulation": "Our own mean-field rate equations, with 15 sites a nm² and nothing fitted to measurements, ran from the clean face for up to 100 cycles. Residues can go on building up for thousands, so even a growth that isn't marked as still changing may later fall, or stop. By-products never return, one with a metal, Si or B but no C or H leaves no faster than its vapour pressure in that functional allows (where it isn't also a reactant, and the calculated solids and 100 Pa of O2 can make it up; RPBE's is often many powers of ten above the others', and can give false etching), and the face keeps its structure. In a cycle, residues stay on top and block the face, and a solid that their chemical potentials favour is only noted. The precursor was also run by itself, on the steps that all its cycles on this face share, and once more with its metal's carbides, nitrides, oxides and phosphides free to grow and one atomic layer of the film within reach. Any carbon of its own can also become graphite, with no barrier, in a third such run, and in no other. In those three its own O, and its N except on a nitride, are crowded as its other fragments are. No other solid has a surface of its own, so the model can miss the growth of an oxide that ends a real window. The cycles ended sooner only where they repeated exactly, or were very slow to integrate. Any others are marked as still changing if their deposit varied by over 5% plus 0.005 atoms a nm² in the last 30, unless they swing. A swing's mean can depend on the time steps. Bare foreign adatoms that are under 1e-20 a site name no solid, unless the face also holds islands of them, or bare carbon chains.", "crowding": "A fragment's binding weakens as in DFT's layers of it, or of one with the same two or more atoms other than H, and steeply beyond the densest, which a small cell can make too sharp for a large ligand. Any other, and NH3, is raised by the layer's spreading pressure times its van der Waals footprint, and if it's volatile by at most its binding. Any attraction in DFT's layers is left out, unless single atoms gather into islands. A gas with a calculated vapour pressure counts as volatile above 1e-4 Pa, a sharp switch that can itself start or stop the growth. Only this cycle's own layers lend their curves, so another cycle on this face may crowd the same fragment differently. A molecule that may lie on top of the layer takes almost no room, so one that evaporates slowly can pile up past a layer. A metal complex's saddle is raised as its reactants are, and any other by the mean of its two sides. There are no hydrogen bonds between unlike species, so NH3 and H2O are hindered too much. In 5678 of our rev-vdW-DF2 calculations of a fragment or a saddle in a layer of another, made after this rule was chosen, the mean rise was 0.52 eV, and 0.80 eV by this rule, whose mean error was 0.50 eV (77% of the rises' mean size). 40% of those layers were of O, CO, Cl or F, and 75% on pure metals. A full layer can jam, since a step's products need their whole size in it, which can give a false lack of growth. Growth can be very sensitive to those sizes: making one residue 7% smaller cut one cycle's a hundredfold, and giving fragments that differ only in H their own sizes, in place of one, moved some onsets by over 200 K, in several functionals alike. The model also assumes that H crowds only H, that bare metal atoms crowd only each other, that a co-reactant's own O, N, halogen, Si, B, Al or Zn species crowd only each other (but for O beside a halide or oxide precursor), and that all the rest crowd each other. In DFT's layers those groups do crowd each other. The assumption stands in for a real layer's defects and for reactions on top of it, so the groups' amounts can add up to more than a real face holds. One further run has a single group. Where a layer was calculated in two cells, and its lone fragment binds more strongly in the wider one than in the narrower, that gain is left out, as is any smaller repulsion."}, "checks_against_measurements": ["This model missed our pass mark against published processes (70% of each outcome right, and temperatures within 50 K, better than guessing their median and 75% in order). So did an earlier version, whose cases guided its changes. It ran at its own doses, on flat faces, and is fitted to no case, but wasn't built blind to any. Growth counted, self-limited or not, at any temperature that the paper tried, unless one foreign solid stayed favoured. The figures are rev-vdW-DF2's. Its new cases are too few for a pass. Of 6 processes that grew the metal, it grew it in 3, but all of those are just old cases with one more dose. In 6 that grew an oxide or a nitride, it grew no metal, but nothing else either. For 7 precursors, its temperatures of decomposition were a mean 219 K from the published ones (42% of the absolute temperature; +162 K with its sign), or 120 K (23%; +40 K) if their carbon can become graphite, against 85 K for guessing their median. Many of the published ones are only upper bounds, and one is disputed. On the old cases, which are no test of the changes, it grew the metal in 19 of the 24 that did (RPBE in 4, and rev-vdW-DF2 in 2 if every adsorbate crowds every other), and wrongly in 3 of the 11 that didn't. It was off by 78 K (16%; +58 K) in 18 lowest reported temperatures of growth, against 47 K for guessing, and by 267 K (50%; +255 K) in 8 of decomposition, or 126 K (24%; +37 K) with graphite, against 86 K. Temperatures outside 50 to 650 °C count as those ends, and without graphite 9 of the 15 precursors didn't decompose below 650 °C. Most of the processes that grew the metal burn the ligands of Ru, Rh or Ir, and none confirms the model's growth from a chloride, or of a silicide or an aluminide.", "Every one was too far uphill in every method, so the methods' spread doesn't show this error. VASP repeated three of them in all but RPBE, and was a further 0.05 to 0.36 eV uphill (2% to 13% of the error). In rev-vdW-DF2, 93 differences between them of over 0.3 eV (5.1 on average) were 15% off, and 95% had the right sign. So rev-vdW-DF2 missed our pass mark (0.5 eV and 15%). For 3 that burn two precursors' ligands, the mean absolute error was 5.53 eV (8.9% of the mean size) in rev-vdW-DF2, 4.46 (7.1%) in r²SCAN+rVV10, 5.67 (9.1%) in optB88-vdW and 4.88 (7.8%) in RPBE. So rev-vdW-DF2 missed our pass mark (the same).", "Against 15 barriers of small molecules on Ru, Rh, Ir and NiAl, derived from measurements (three are those of functionals that match molecular beams, one of them RPBE), the mean absolute error was 0.41 eV (46% of the mean size) in rev-vdW-DF2, 0.50 (55%) in r²SCAN+rVV10, 0.35 (39%) in optB88-vdW and 0.16 (18%) in RPBE. On average rev-vdW-DF2 put the 7 from the gas 0.56 eV (77%) too low, the 5 splittings on the surface 0.29 eV (31%) too low and the 3 recombinations 0.28 eV (22%) too high. In rev-vdW-DF2, 29 differences between them of over 0.2 eV (0.87 on average) were 58% off, and 86% had the right sign. So rev-vdW-DF2 missed our pass mark (0.2 eV and 25%, with differences under 50% off and 85% right in sign). RPBE met it. Trends between faces are barely tested. No measured case had a halogen, a precursor or a large ligand, or was on Mo or a silicide.", "Against 9 binding energies of H, O and small molecules on Ru, Rh and Ir, derived from measurements, the mean absolute error was 0.33 eV (29% of the mean size) in rev-vdW-DF2, 0.49 (43%) in r²SCAN+rVV10, 0.33 (29%) in optB88-vdW and 0.29 (25%) in RPBE. In rev-vdW-DF2, all of them were too strong. RPBE's error is mostly that of NH₃ and two alkanes, which it binds too weakly or not at all. In rev-vdW-DF2, 7 differences between them of over 0.2 eV (0.61 on average) were 25% off, and 100% had the right sign. So rev-vdW-DF2 missed our pass mark (0.2 eV and 25%, with differences under 50% off and 85% right in sign). Trends between faces are barely tested. No measured case had a halogen, a precursor or a large ligand, or was on Mo or a compound."], "this_network": {"fragments": 106, "steps": {"with a saddle": 185, "with no saddle on their lowest proposed path": 2, "with an estimated top": 9, "dropped, since a fragment of theirs falls apart by itself": 1}, "layers": 17}, "how_steps_are_given": "Each functional's list is the reaction energy and the barrier (electronic, in eV), and log10 of the rate constant per second at 200, 300 and 400 °C. All are for the bare face, and count from reactants that lie apart, so crowding changes them. A rate is the constant times each reactant's coverage, and a landing's is for one site at its dose's pressure. The bonds and the prefactor are rev-vdW-DF2's, and the prefactor goes with the electronic barrier at 300 °C. The lists of fastest steps rank only scissions, chosen transfers and desorption, and not additions or most other reverse steps, which may be faster.", "cycle": {"simulation": "rev-vdW-DF2's at 400 °C", "outcome": "no growth of Mo, with solid MoO2 favoured", "route": "A closed route for one unit of film, which doesn't run at any useful rate. It's pieced together from the commonest steps in any of that simulation's cycles, with a preference for taking up a co-reactant and for ordinary by-products.", "net": {"reaction": "MoO2(acac)2(g) + 1/2 N2O(g) → Mo(s) + 7/2 CH3CHO(g) + 3 CO(g) + 1/2 N2(g)", "electronic energy, and free energy at 200, 300 and 400 °C with each gas at 1 bar, in eV": {"rev-vdW-DF2": [5.55, 0.68, -0.23, -1.13], "r²SCAN+rVV10": [6.04, 1.17, 0.26, -0.64], "optB88-vdW": [5.6, 0.73, -0.18, -1.08], "RPBE": [3.98, -0.89, -1.8, -2.7]}, "agreement": "The functionals disagree on the sign at 300 °C, where they differ by up to 2.06 eV, or 334% of its mean size.", "by_other_methods": {"about": "Enthalpy at 298 K, partly from measurement. The gases and the solid's free atoms are in each method, in Gaussians, with rev-vdW-DF2's vibrations. The atoms condense by their elements' measured enthalpies of sublimation (CRC Handbook, 2000), and a compound forms from its elements in rev-vdW-DF2. It has no spin–orbit coupling, whose lowering of a heavy atom would put deposition further downhill. No rate or simulation uses it. Against the tabulated enthalpies of 12 reductions of gaseous halides and oxides by H₂, the mean absolute error was 0.46 eV (20% of the mean size) in ωB97M-V, 0.55 (23%) in ωB97M(2) and 0.35 (15%) in CCSD(T). So ωB97M-V missed our pass mark (0.5 eV and 15%). On the 26 reactions by which the slabs' methods were checked, the mean absolute error was 0.72 eV (21% of the mean size) in ωB97M-V, 0.85 (25%) in ωB97M(2) and 0.32 (9.4%) in CCSD(T). On the 3 that burn ligands, the mean absolute error was 1.68 eV (2.7% of the mean size) in ωB97M-V, 1.68 (2.7%) in ωB97M(2) and 0.32 (2.1%) in CCSD(T) (on the 1 that gave a value). No scored case had Rh or Ir.", "enthalpy_at_25_°C_eV": {"CCSD(T)": 2.56, "ωB97M-V": 2.2, "ωB97M(2)": 3.11}}}, "doses": [{"dose": "MoO2(acac)2", "sum": "MoO2(acac)2(g) → Mo(s) + 7/2 CH3CHO(g) + 3/2 C2* + 5/2 O*", "steps": [{"step": "MoO2(acac)2(g) → MoO2(acac)2*", "rev-vdW-DF2": [-6.0, 0.0, 3.7, 3.6, 3.6], "r²SCAN+rVV10": [-6.67, 0.0, 3.7, 3.6, 3.6], "optB88-vdW": [-5.95, 0.0, 3.7, 3.6, 3.6], "RPBE": [-2.74, 0.0, 3.7, 3.6, 3.6]}, {"step": "MoO2(acac)2* → MoO2(acac)* + acac*", "rev-vdW-DF2": [0.04, 12.0, 12.1, 12.2], "r²SCAN+rVV10": [-1.7, 0.09, 11.5, 11.7, 11.8], "optB88-vdW": [-1.32, 0.04, 12.1, 12.2, 12.3], "RPBE": [-0.49, 0.23, 10.1, 10.5, 10.8], "bonds_at_the_saddle": "Mo–O 2.63 Å", "log10_prefactor": 12.5}, {"step": "MoO2(acac)* → MoO(acac)* + O*", "rev-vdW-DF2": [-0.91, 0.22, 10.4, 10.9, 11.3], "r²SCAN+rVV10": [-0.95, 0.3, 9.6, 10.2, 10.7], "optB88-vdW": [-1.0, 0.12, 11.5, 11.8, 12.0], "RPBE": [-1.32, 0.0, 13.0, 13.1, 13.1], "bonds_at_the_saddle": "Mo–O 2.63 Å", "log10_prefactor": 12.9}, {"step": "MoO(acac)* → MoO* + acac*", "rev-vdW-DF2": [0.57, 0.98, 2.5, 4.3, 5.6], "r²SCAN+rVV10": [0.58, 1.04, 1.8, 3.7, 5.1], "optB88-vdW": [0.51, 0.91, 3.1, 4.8, 6.0], "RPBE": [0.62, 1.09, 1.2, 3.3, 4.7], "bonds_at_the_saddle": "Mo–O 2.86 Å", "log10_prefactor": 12.9}, {"step": "MoO* → Mo(s) + O*, as at a kink, with no saddle by assumption", "reaction_energy_eV": {"rev-vdW-DF2": -1.58, "r²SCAN+rVV10": -1.63, "optB88-vdW": -1.51, "RPBE": -1.52}}, {"step": "acac* → CH3C(CH)O* + CH3CO*", "times": "7/2", "rev-vdW-DF2": [-0.4, 0.47, 8.3, 9.2, 9.8], "r²SCAN+rVV10": [-0.48, 0.45, 8.5, 9.3, 9.8], "optB88-vdW": [-0.31, 0.49, 8.1, 9.0, 9.6], "RPBE": [-0.47, 0.41, 8.9, 9.7, 10.2], "bonds_at_the_saddle": "C–C 1.96 Å", "log10_prefactor": 13.3}, {"step": "CH3C(CH)O* → CH3CCH* + O*", "times": "7/2", "rev-vdW-DF2": [-2.28, 0.11, 12.0, 12.1, 12.3], "r²SCAN+rVV10": [-2.43, 0.1, 12.1, 12.3, 12.4], "optB88-vdW": [-2.29, 0.11, 12.0, 12.2, 12.3], "RPBE": [-2.24, 0.18, 11.2, 11.5, 11.7], "bonds_at_the_saddle": "C–O 1.62 Å", "log10_prefactor": 13.1}, {"step": "CH3CCH* → CH2CCH* + H*", "times": "7/2", "rev-vdW-DF2": [0.11, 0.67, 7.2, 8.2, 8.9], "r²SCAN+rVV10": [0.1, 0.7, 6.8, 7.9, 8.6], "optB88-vdW": [0.16, 0.74, 6.4, 7.5, 8.3], "RPBE": [0.22, 0.77, 6.0, 7.2, 8.1], "bonds_at_the_saddle": "C–H 1.64 Å", "log10_prefactor": 14.1}, {"step": "CH2CCH* → CHCCH* + H*", "times": "7/2", "rev-vdW-DF2": [-0.33, 0.69, 7.1, 8.1, 8.8], "r²SCAN+rVV10": [-0.42, 0.66, 7.4, 8.4, 9.1], "optB88-vdW": [-0.25, 0.81, 5.9, 7.1, 8.0], "RPBE": [-0.17, 0.85, 5.4, 6.7, 7.6], "bonds_at_the_saddle": "C–H 1.44 Å", "log10_prefactor": 14.2}, {"step": "CHCCH* → CHC* + CH*", "times": "7/2", "rev-vdW-DF2": [-0.78, 0.51, 7.9, 8.9, 9.5], "r²SCAN+rVV10": [-0.92, 0.51, 8.0, 8.9, 9.6], "optB88-vdW": [-0.83, 0.51, 8.0, 9.0, 9.6], "RPBE": [-0.83, 0.5, 8.1, 9.0, 9.6], "bonds_at_the_saddle": "C–C 1.96 Å", "log10_prefactor": 13.4}, {"step": "CHC* → C2* + H*", "times": "7/2", "rev-vdW-DF2": [-0.15, 1.0, 3.8, 5.5, 6.6], "r²SCAN+rVV10": [-0.21, 1.02, 3.6, 5.3, 6.5], "optB88-vdW": [-0.14, 1.05, 3.3, 5.1, 6.3], "RPBE": [-0.1, 1.05, 3.3, 5.0, 6.3], "bonds_at_the_saddle": "C–H 1.39 Å", "log10_prefactor": 14.3}, {"step": "CH* → C* + H*", "times": "2", "rev-vdW-DF2": [-0.01, 1.11, 2.3, 4.2, 5.5], "r²SCAN+rVV10": [-0.03, 1.18, 1.5, 3.5, 4.9], "optB88-vdW": [0.04, 1.17, 1.6, 3.6, 5.0], "RPBE": [0.16, 1.24, 0.9, 3.0, 4.5], "bonds_at_the_saddle": "C–H 1.53 Å", "log10_prefactor": 13.9}, {"step": "CH3CO* + H* → CH3CHO*", "times": "7/2", "rev-vdW-DF2": [0.57, 0.86, 3.8, 5.5, 6.6], "r²SCAN+rVV10": [0.6, 0.92, 3.3, 5.0, 6.2], "optB88-vdW": [0.55, 0.87, 3.8, 5.4, 6.6], "RPBE": [0.52, 0.82, 4.2, 5.8, 6.9], "bonds_at_the_saddle": "C–H 1.57 Å", "log10_prefactor": 13.1}, {"step": "CH3CHO* → CH3CHO(g)", "times": "7/2", "rev-vdW-DF2": [2.13, 2.13, -4.5, -0.7, 2.0], "r²SCAN+rVV10": [2.4, 2.4, -7.4, -3.1, 0.0], "optB88-vdW": [2.1, 2.1, -4.2, -0.4, 2.3], "RPBE": [1.13, 1.13, 6.1, 8.1, 9.5], "log10_prefactor": 18.1}, {"step": "2 C* → C2*", "rev-vdW-DF2": [-0.13, 1.65, -4.3, -1.3, 0.9], "r²SCAN+rVV10": [-0.1, 1.72, -5.0, -1.9, 0.4], "optB88-vdW": [-0.21, -3.5, -0.6, 1.4], "RPBE": [-0.35, 1.39, -1.5, 1.1, 2.8], "bonds_at_the_saddle": "C–C 2.06 Å", "log10_prefactor": 13.2}, {"step": "C2* + O* → CCO*", "times": "3", "rev-vdW-DF2": [2.17, 2.7, -15.2, -10.2, -6.7], "r²SCAN+rVV10": [2.36, 2.87, -17.0, -11.7, -8.0], "optB88-vdW": [2.22, 2.74, -15.7, -10.6, -7.0], "RPBE": [1.98, 2.7, -15.2, -10.2, -6.7], "bonds_at_the_saddle": "C–O 1.58 Å", "log10_prefactor": 13.5}, {"step": "CCO* + CH* → CHC(C)O*", "times": "3/2", "rev-vdW-DF2": [0.78, 1.3, -1.6, 0.8, 2.5], "r²SCAN+rVV10": [0.86, 1.37, -2.3, 0.3, 2.1], "optB88-vdW": [0.8, 1.32, -1.7, 0.7, 2.4], "RPBE": [0.98, 1.48, -3.5, -0.7, 1.2], "bonds_at_the_saddle": "C–C 1.98 Å", "log10_prefactor": 12.3}, {"step": "CHC(C)O* + H* → CH2C(C)O*", "times": "3/2", "rev-vdW-DF2": [-0.09, 0.91, 3.2, 4.9, 6.2], "r²SCAN+rVV10": [-0.02, 1.02, 2.0, 3.9, 5.3], "optB88-vdW": [-0.2, 0.91, 3.2, 5.0, 6.2], "RPBE": [-0.22, 0.92, 3.1, 4.9, 6.1], "bonds_at_the_saddle": "C–H 1.67 Å", "log10_prefactor": 13.0}, {"step": "CH2C(C)O* + CCO* → CH2C(O)CC(C)O*", "times": "3/2", "rev-vdW-DF2": [0.4, 1.05, 1.8, 3.8, 5.2], "r²SCAN+rVV10": [0.35, 1.18, 0.4, 2.6, 4.2], "optB88-vdW": [0.44, 1.03, 2.0, 4.0, 5.3], "RPBE": [0.71, 1.01, 2.2, 4.1, 5.5], "bonds_at_the_saddle": "C–C 1.93 Å", "log10_prefactor": 13.0}, {"step": "CH2C(O)CC(C)O* + H* → CH2C(O)CC(CH)O*", "times": "3/2", "rev-vdW-DF2": [0.36, 0.5, 2.7, 4.2], "r²SCAN+rVV10": [0.43, 1.29, -0.8, 1.6, 3.3], "optB88-vdW": [0.36, 1.18, 0.3, 2.5, 4.1], "RPBE": [0.34, 1.15, 0.7, 2.8, 4.3], "bonds_at_the_saddle": "C–H 1.52 Å", "log10_prefactor": 12.9}, {"step": "CH2C(O)CC(CH)O* + H* → CH3C(O)CC(CH)O*", "times": "3/2", "rev-vdW-DF2": [-0.01, 0.86, 3.8, 5.4, 6.5], "r²SCAN+rVV10": [0.07, 0.98, 2.5, 4.4, 5.7], "optB88-vdW": [-0.07, 0.89, 3.5, 5.2, 6.4], "RPBE": [-0.18, 0.82, 4.2, 5.7, 6.8], "bonds_at_the_saddle": "C–H 1.51 Å", "log10_prefactor": 13.0}, {"step": "CH3C(O)CC(CH)O* + H* → CH3C(O)CC(CH2)O*", "times": "3/2", "rev-vdW-DF2": [0.21, 1.05, 1.7, 3.7, 5.1], "r²SCAN+rVV10": [0.36, 1.2, 0.1, 2.4, 4.0], "optB88-vdW": [0.07, 1.06, 1.7, 3.7, 5.1], "RPBE": [0.0, 1.0, 2.3, 4.2, 5.6], "bonds_at_the_saddle": "C–H 1.62 Å", "log10_prefactor": 13.0}, {"step": "CH3C(O)CC(CH2)O* + H* → CH3C(O)CC(CH3)O*", "times": "3/2", "rev-vdW-DF2": [0.85, 3.9, 5.5, 6.7], "r²SCAN+rVV10": [0.31, 0.93, 3.1, 4.8, 6.1], "optB88-vdW": [0.15, 0.88, 3.6, 5.2, 6.4], "RPBE": [-0.01, 0.84, 4.1, 5.6, 6.8], "bonds_at_the_saddle": "C–H 1.45 Å", "log10_prefactor": 13.0}, {"step": "CH3C(O)CC(CH3)O* + H* → acac*", "times": "3/2", "rev-vdW-DF2": [0.52, 1.01, 2.0, 3.8, 5.2], "r²SCAN+rVV10": [0.54, 0.95, 2.5, 4.3, 5.6], "optB88-vdW": [0.47, 1.07, 1.3, 3.3, 4.7], "RPBE": [0.58, 0.4, 2.5, 4.0], "bonds_at_the_saddle": "C–H 1.56 Å", "log10_prefactor": 12.7}]}, {"dose": "N2O", "sum": "1/2 N2O(g) + 3/2 C2* + 5/2 O* → 3 CO(g) + 1/2 N2(g)", "steps": [{"step": "N2O(g) → N2* + O*", "times": "1/2", "note": "No minimum was found for N2O*, whose pieces stand for it.", "rev-vdW-DF2": [-6.13, 0.0, 5.1, 5.0, 5.0], "r²SCAN+rVV10": [-6.61, 0.0, 5.1, 5.0, 5.0], "optB88-vdW": [-6.16, 0.0, 5.1, 5.0, 5.0], "RPBE": [-4.94, 0.0, 5.1, 5.0, 5.0]}, {"step": "C2* + O* → CCO*", "times": "3/2", "values": "as above"}, {"step": "CCO* → CO* + C*", "times": "3/2", "rev-vdW-DF2": [-0.3, 0.84, 4.9, 6.4, 7.5], "r²SCAN+rVV10": [-0.37, 0.89, 4.4, 6.1, 7.2], "optB88-vdW": [-0.3, 0.79, 5.4, 6.9, 7.9], "RPBE": [-0.23, 0.64, 7.0, 8.2, 9.1], "bonds_at_the_saddle": "C–C 1.78 Å", "log10_prefactor": 13.9}, {"step": "N2* → N2(g)", "times": "1/2", "rev-vdW-DF2": [1.61, 1.61, -0.6, 2.4, 4.4], "r²SCAN+rVV10": [1.8, 1.8, -2.6, 0.7, 3.0], "optB88-vdW": [1.5, 1.5, 0.6, 3.3, 5.2], "RPBE": [0.78, 0.78, 8.3, 9.7, 10.6], "log10_prefactor": 16.5}, {"step": "C* + O* → CO*", "times": "3/2", "rev-vdW-DF2": [1.73, 2.56, -13.8, -9.0, -5.7], "r²SCAN+rVV10": [1.88, 2.79, -16.1, -11.0, -7.4], "optB88-vdW": [1.71, 2.54, -13.5, -8.8, -5.5], "RPBE": [1.4, 2.42, -12.3, -7.8, -4.7], "bonds_at_the_saddle": "C–O 1.88 Å", "log10_prefactor": 13.5}, {"step": "CO* → CO(g)", "times": "3", "rev-vdW-DF2": [1.97, 1.97, -4.7, -1.1, 1.4], "r²SCAN+rVV10": [2.17, 2.17, -6.7, -2.8, -0.1], "optB88-vdW": [1.91, 1.91, -4.0, -0.5, 1.8], "RPBE": [1.45, 1.45, 0.9, 3.5, 5.3], "log10_prefactor": 16.2}]}]}, "competing_reactions": {"fastest_steps_of_each_reactant_and_ligand": {"MoO2(acac)2*": [{"step": "MoO2(acac)2* → MoO2(acac)* + acac*", "values": "as above"}, {"step": "MoO2(acac)2* → MoO(acac)2* + O*", "rev-vdW-DF2": [10.6, 10.9, 11.2], "r²SCAN+rVV10": [-1.76, 0.24, 10.1, 10.5, 10.8], "optB88-vdW": [-1.47, 0.2, 10.5, 10.8, 11.1], "RPBE": [-0.64, 0.46, 7.7, 8.5, 9.1], "bonds_at_the_saddle": "Mo–O 2.32 Å", "log10_prefactor": 12.6}, {"step": "MoO2(acac)2* → MoO2(CH3C(O)CC(CH3)O)(acac)* + H*", "rev-vdW-DF2": [7.8, 8.7, 9.3], "r²SCAN+rVV10": [-1.36, 0.68, 6.9, 7.9, 8.6], "optB88-vdW": [-0.97, 0.68, 6.9, 7.9, 8.7], "RPBE": [0.07, 0.7, 6.6, 7.7, 8.5], "bonds_at_the_saddle": "C–H 1.57 Å", "log10_prefactor": 13.9}, {"step": "MoO2(acac)2* → MoO2(acac)2(g)", "rev-vdW-DF2": [6.0, 6.0, -42.7, -31.5, -23.7], "r²SCAN+rVV10": [6.67, 6.67, -49.8, -37.4, -28.7], "optB88-vdW": [5.95, 5.95, -42.2, -31.1, -23.3], "RPBE": [2.74, 2.74, -8.0, -2.9, 0.7], "log10_prefactor": 21.3}], "acac*": [{"step": "acac* → CH3CCHC(CH3)O* + O*", "rev-vdW-DF2": [-1.75, 0.35, 10.2, 10.7, 11.1], "r²SCAN+rVV10": [-1.87, 0.32, 10.5, 11.0, 11.3], "optB88-vdW": [-1.69, 0.42, 9.4, 10.1, 10.6], "RPBE": [0.46, 9.0, 9.7, 10.2], "bonds_at_the_saddle": "C–O 1.85 Å", "log10_prefactor": 13.8}, {"step": "acac* → CH3C(O)CC(CH3)O* + H*", "rev-vdW-DF2": [-0.52, 0.48, 9.3, 10.0, 10.5], "r²SCAN+rVV10": [-0.54, 0.42, 10.0, 10.6, 11.0], "optB88-vdW": [-0.47, 0.6, 8.1, 9.0, 9.6], "RPBE": [-0.58, 0.58, 8.3, 9.2, 9.8], "bonds_at_the_saddle": "C–H 1.56 Å", "log10_prefactor": 14.3}, {"step": "acac* → CH3C(CH)O* + CH3CO*", "values": "as above"}]}, "the_precursor_alone": {"about": "One dose and purge of the precursor on the clean face at 400 °C, in rev-vdW-DF2's simulation.", "gases_given_off_less_taken_up_per_nm2": {"H2(g)": 6.5, "MoO2(acac)2(g)": -0.93, "CO(g)": 0.32}, "left_on_each_nm2": {"O*": 5.2, "C2*": 4.1, "C*": 0.69}, "one_of_its_routes": "MoO2(acac)2(g) → Mo(s) + 7 H2(g) + 5 C2* + 6 O*", "steps": [{"step": "MoO2(acac)2(g) → MoO2(acac)2*", "values": "as above"}, {"step": "MoO2(acac)2* → MoO2(acac)* + acac*", "values": "as above"}, {"step": "MoO2(acac)* → MoO(acac)* + O*", "values": "as above"}, {"step": "MoO(acac)* → MoO* + acac*", "values": "as above"}, {"step": "acac* → CH3C(O)CC(CH3)O* + H*", "times": "2", "values": "as above"}, {"step": "CH3C(O)CC(CH3)O* → CH3CCC(CH3)O* + O*", "times": "2", "rev-vdW-DF2": [-1.7, 0.3, 9.8, 10.3, 10.7], "r²SCAN+rVV10": [-1.89, 0.22, 10.7, 11.1, 11.3], "optB88-vdW": [0.32, 9.7, 10.2, 10.6], "RPBE": [-1.64, 0.47, 8.0, 8.9, 9.4], "bonds_at_the_saddle": "C–O 1.88 Å", "log10_prefactor": 13.0}, {"step": "CH3CCC(CH3)O* → CH3CCCCH3* + O*", "times": "2", "rev-vdW-DF2": [-1.42, 0.23, 10.9, 11.2, 11.5], "r²SCAN+rVV10": [-1.5, 0.27, 10.5, 11.0, 11.3], "optB88-vdW": [-1.4, 0.22, 11.0, 11.3, 11.6], "RPBE": [-1.36, 0.24, 10.8, 11.2, 11.5], "bonds_at_the_saddle": "C–O 1.80 Å", "log10_prefactor": 13.3}, {"step": "CH3CCCCH3* → CH3CCCCH2* + H*", "times": "2", "rev-vdW-DF2": [-0.1, 0.6, 7.8, 8.7, 9.3], "r²SCAN+rVV10": [-0.15, 0.62, 7.5, 8.5, 9.1], "optB88-vdW": [-0.08, 0.67, 7.0, 8.0, 8.8], "RPBE": [-0.01, 0.68, 6.9, 8.0, 8.7], "bonds_at_the_saddle": "C–H 1.60 Å", "log10_prefactor": 13.9}, {"step": "CH3CCCCH2* → CH3CCCCH* + H*", "times": "2", "rev-vdW-DF2": [-0.72, 0.41, 9.8, 10.4, 10.7], "r²SCAN+rVV10": [-0.86, 0.34, 10.6, 11.0, 11.2], "optB88-vdW": [-0.63, 0.53, 8.5, 9.3, 9.8], "RPBE": [-0.56, 0.56, 8.2, 9.0, 9.6], "bonds_at_the_saddle": "C–H 1.46 Å", "log10_prefactor": 13.9}, {"step": "CH3CCCCH* → CH2CCCCH* + H*", "times": "2", "rev-vdW-DF2": [0.05, 0.62, 7.6, 8.5, 9.2], "r²SCAN+rVV10": [0.02, 0.64, 7.3, 8.3, 9.0], "optB88-vdW": [0.07, 0.69, 6.9, 7.9, 8.7], "RPBE": [0.15, 0.73, 6.5, 7.6, 8.4], "bonds_at_the_saddle": "C–H 1.58 Å", "log10_prefactor": 14.0}, {"step": "CH2CCCCH* → CHCCCCH* + H*", "times": "2", "rev-vdW-DF2": [-0.5, 0.52, 8.6, 9.3, 9.8], "r²SCAN+rVV10": [-0.64, 0.45, 9.3, 9.9, 10.3], "optB88-vdW": [-0.39, 0.67, 7.0, 8.0, 8.7], "RPBE": [-0.34, 0.69, 6.8, 7.8, 8.5], "bonds_at_the_saddle": "C–H 1.46 Å", "log10_prefactor": 13.8}, {"step": "CHCCCCH* → CHCCC* + CH*", "times": "2", "rev-vdW-DF2": [-0.7, 0.53, 8.0, 9.0, 9.6], "r²SCAN+rVV10": [-0.81, 0.53, 8.1, 9.0, 9.7], "optB88-vdW": [-0.76, 0.51, 8.2, 9.1, 9.7], "RPBE": [-0.75, 0.52, 8.1, 9.0, 9.7], "bonds_at_the_saddle": "C–C 1.97 Å", "log10_prefactor": 13.6}, {"step": "CHCCC* → CHC* + C2*", "times": "2", "rev-vdW-DF2": [-0.93, 0.56, 7.3, 8.3, 9.0], "r²SCAN+rVV10": [-1.02, 0.61, 6.8, 7.9, 8.7], "optB88-vdW": [-0.99, 0.56, 7.4, 8.4, 9.1], "RPBE": [-0.98, 0.57, 7.2, 8.2, 9.0], "bonds_at_the_saddle": "C–C 1.91 Å", "log10_prefactor": 13.3}, {"step": "CHC* → C2* + H*", "times": "2", "values": "as above"}, {"step": "MoO* → Mo(s) + O*, as at a kink, with no saddle by assumption", "values": "as above"}, {"step": "CH* → C* + H*", "times": "2", "values": "as above"}, {"step": "2 C* → C2*", "values": "as above"}, {"step": "2 H* → H2*, with no saddle by assumption", "times": "7", "note": "Many starts of H2* fell apart as they relaxed on the learned potential PET-MAD, so the simulation lets it split and rejoin with no saddle, beside any path that has one. DFT didn't test that.", "reaction_energy_eV": {"rev-vdW-DF2": 1.01, "r²SCAN+rVV10": 1.13, "optB88-vdW": 0.99, "RPBE": 0.95}}, {"step": "H2* → H2(g)", "times": "7", "rev-vdW-DF2": [0.4, 0.4, 10.5, 11.1, 11.6], "r²SCAN+rVV10": [0.49, 0.49, 9.5, 10.3, 10.9], "optB88-vdW": [0.35, 0.35, 11.0, 11.6, 11.9], "RPBE": [0.21, 0.21, 12.6, 12.8, 13.0], "log10_prefactor": 14.7}]}, "by_thermodynamics": {"about": "Each reactant's most favourable overall reaction by itself or with the film, whatever its rate, among the calculated solids and this network's gases, by rev-vdW-DF2's free energy at 300 °C.", "MoO2(acac)2": {"reaction": "22 Mo(s) + MoO2(acac)2(g) → 10 Mo2C(s) + 3 MoO2(s) + 7 H2(g)", "electronic energy, and free energy at 200, 300 and 400 °C with each gas at 1 bar, in eV": {"rev-vdW-DF2": [-9.83, -14.19, -14.71, -15.26], "r²SCAN+rVV10": [-9.15, -13.51, -14.02, -14.58], "optB88-vdW": [-9.86, -14.22, -14.74, -15.29], "RPBE": [-4.79, -9.15, -9.66, -10.22]}, "agreement": "The functionals agree on the sign at 300 °C, where they differ by up to 5.08 eV, or 38% of its mean size."}, "N2O": {"reaction": "9/2 Mo(s) + N2O(g) → 2 Mo2N(s) + 1/2 MoO2(s)", "electronic energy, and free energy at 200, 300 and 400 °C with each gas at 1 bar, in eV": {"rev-vdW-DF2": [-5.69, -4.91, -4.74, -4.58], "r²SCAN+rVV10": [-5.88, -5.11, -4.93, -4.77], "optB88-vdW": [-5.9, -5.13, -4.95, -4.79], "RPBE": [-3.87, -3.09, -2.92, -2.76]}, "agreement": "The functionals agree on the sign at 300 °C, where they differ by up to 2.03 eV, or 46% of its mean size."}}, "decomposition_in_the_gas": {"method": "Single points in Gaussian bases in our DFT code, on PBE0-D3(BJ) structures, for the single steps that a search with the learned potential OrbMol-v2 found likeliest. Saddles have transition-state theory's rates, and bonds that break without one a ceiling, from rejoining at every collision. The rates are for 10 Pa of the vapour in 100 Pa of N2, and are forward ones alone, so less is lost where the products rejoin. Surfaces, chains and routes of several steps aren't counted, and can be far faster. Against 5 measured rates of silanes' and aluminium alkyls' eliminations at high pressure, the rates were off by a mean factor of 18.1 in ωB97M-V, 19.8 in PBE0-D3(BJ) and 86.0 in r²SCAN-D4. As free-energy barriers, in ωB97M-V, 8 differences between them of over 0.2 eV (0.68 on average) were 29% off, and 100% had the right sign. So ωB97M-V missed our pass mark (tenfold, with differences under 50% off and 85% right in sign). No transition metal's rate was checked, nor the slowing at low pressure. These rates aren't in the simulation.", "MoO2(acac)2": {"fastest_at_400_°C": "MoO2(acac)2 → MoO2(CH3C(O)CHC(CH2)O) + Hacac", "log10 of the calculated channels' forward rate per second at 200, 300 and 400 °C": {"ωB97M-V": [-7.6, -4.1, -1.4], "PBE0-D3(BJ)": [-6.2, -2.9, -0.6], "r²SCAN-D4": [-5.9, -2.7, -0.4], "ωB97M(2)": [-8.1, -4.5, -2.0], "CCSD(T)": [-8.0, -4.4, -1.9]}}, "N2O": {"fastest_at_400_°C": "N2O → N2 + O", "doubts": ["Some of these results are doubtful; see the notes after them."], "log10 of a ceiling on the calculated channels' forward rate per second at 200, 300 and 400 °C": {"ωB97M-V": [-8.2, -5.2, -3.2], "PBE0-D3(BJ)": [-12.3, -8.5, -5.9], "r²SCAN-D4": [-14.2, -10.2, -7.3], "ωB97M(2)": [-8.5, -5.5, -3.4], "CCSD(T)": [-7.4, -4.6, -2.6]}, "notes_on_the_results": {"doubts": ["The fastest channel, N2O → N2 + O, needs a change of spin, so its real rate may be lower by many powers of ten."]}}}}, "simulated_growth": {"about": "Simulated every 25 °C. Growth is the metal's atoms a nm² in the last cycle, and counts from 0.15. It's unlimited, as in chemical vapour deposition, if it's over 30 or if a dose of the precursor by itself still deposits over a quarter as much after 200 to 1,900 s of it, on the shared steps, which lack any traps or routes that this cycle's add. That deposit may then still be changing, by tenfold or more. What one reactant deposits otherwise is named at about that share, and etching is a net loss of the metal. Such rates assume an endless supply of gas. Self-limited growth needn't be saturated, since the cycle may clear the residues that stop a reactant by itself. A window is where growth is self-limited, the metal's share of the deposit is within 9 at.% of the film's, the precursor doesn't go on depositing with its residues, and no foreign solid is named. One is named only if it's favoured at the end of every dose (in unlimited growth, of the precursor's), among the elements and the incomplete set of compounds, nearly all binary, that were calculated. The face also has to hold over one atom a nm² of each of its foreign elements, even if only in whole ligands, so a solid may be favoured within a window too. Of several, the one that gains most for each of its atoms is named, though another may be more stable. All four functionals put every checked deposition from a halide, a carbonyl or RuO4 too far uphill, by about half of its enthalpy's mean size, so a lack of growth, or etching, may be false even where they agree.", "doubt": "The precursor's carbon has no sink in the model's main runs, so any that stays shuts the face, and limits the growth by assumption. A lack of deposition by the precursor alone, or a window's upper end, is therefore no sign that it's stable. In the other limit, if its carbon can also become graphite with no barrier, which may be too easy, the precursor alone first goes on depositing at 625 °C in rev-vdW-DF2. Only bare C atoms and chains become graphite, so any other fragments can jam the face, and delay that by over 100 K. Near or below the simulated amounts of O*, DFT's layers rebuild the face or react, so their saturation is unsure, and a real face may go on reacting.", "rev-vdW-DF2": {"outcomes": {"50 to 75 °C": "no growth of Mo, with solid C favoured", "100 to 200 °C": "no growth of Mo, with solid MoO2 favoured", "225 to 275 °C": "no growth of Mo, with solid C favoured", "300 to 650 °C": "no growth of Mo, with solid MoO2 favoured"}, "°C": [100, 150, 200, 250, 300, 350, 400], "Mo in a cycle": [0, 0, 0, 0, 0, 0, 0], "Mo from the precursor alone, with no sink for its carbon": [0, 0, 0, 0, 0, 0, 0], "Mo from the precursor alone, if its residues can form solids, and its carbon graphite, with no barrier": [0, 0, 0.011, 0, 0, 0, 0], "C left in broken ligands by its first dose": [5.0, 6.1, 9.4, 9.3, 9.2, 9.0, 9.0], "at_400_°C_where_the_cycles_give_no_growth": {"left_on_each_nm2": {"O*": 15, "N*": 8.1}}}, "r²SCAN+rVV10": {"outcomes": {"50 to 100 °C": "no growth of Mo, with solid C favoured", "125 to 650 °C": "no growth of Mo, with solid MoO2 favoured"}, "°C": [100, 150, 200, 250, 300, 350, 400], "Mo in a cycle": [0, 0, 0, 0, 0, 0, 0], "Mo from the precursor alone, with no sink for its carbon": [0, 0, 0, 0, 0, 0, 0], "Mo from the precursor alone, if its residues can form solids, and its carbon graphite, with no barrier": [0, 0.014, 0.014, 0, 0, 0, 0], "C left in broken ligands by its first dose": [5.1, 5.8, 9.4, 9.3, 9.3, 9.1, 9.0], "at_400_°C_where_the_cycles_give_no_growth": {"left_on_each_nm2": {"O*": 15, "N*": 8.1}}}, "optB88-vdW": {"outcomes": {"50 °C": "no growth of Mo, with solid C favoured", "75 to 150 °C": "no growth of Mo, with solid MoO2 favoured", "175 to 300 °C": "no growth of Mo, with solid C favoured", "325 to 650 °C": "no growth of Mo, with solid MoO2 favoured"}, "°C": [100, 150, 200, 250, 300, 350, 400], "Mo in a cycle": [0, 0, 0, 0, 0, 0, 0], "Mo from the precursor alone, with no sink for its carbon": [0, 0, 0, 0, 0, 0, 0], "Mo from the precursor alone, if its residues can form solids, and its carbon graphite, with no barrier": [0, 0.0066, 0, 0, 0, 0], "C left in broken ligands by its first dose": [5.7, 9.7, 9.6, 9.3, 9.1, 8.8, 8.9], "at_400_°C_where_the_cycles_give_no_growth": {"left_on_each_nm2": {"O*": 16, "N*": 8.1}}}, "RPBE": {"outcomes": {"50 to 200 °C": "no growth of Mo, with solid C favoured", "225 to 650 °C": "no growth of Mo, with solid Mo4O11 favoured"}, "°C": [100, 150, 200, 250, 300, 350, 400], "Mo in a cycle": [0, 0, 0, 0, 0, 0, 0], "Mo from the precursor alone, with no sink for its carbon": [0, 0, 0, 0, 0, 0, 0], "Mo from the precursor alone, if its residues can form solids, and its carbon graphite, with no barrier": [0, 0, 0, 0, 0, 0, 0], "C left in broken ligands by its first dose": [5.4, 7.1, 6.7, 5.6, 4.7, 4.5, 4.4], "at_400_°C_where_the_cycles_give_no_growth": {"left_on_each_nm2": {"O*": 14, "N*": 8.0}}}, "rev-vdW-DF2, if every adsorbate crowds every other": {"50 °C": "no growth of Mo, with solid MoO2 favoured", "75 to 325 °C": "no growth of Mo, with solid C favoured", "350 to 650 °C": "no growth of Mo, with solid MoO2 favoured"}}, "one_simulated_cycle": {"about": "Cycle 3 of rev-vdW-DF2's simulation at 400 °C, on each nm². Only the largest amounts are given.", "doses": [{"dose": "MoO2(acac)2", "gases_given_off_less_taken_up": {"O2(g)": 0.025, "N2(g)": 0.013}, "left_after_its_purge": {"O*": 15, "N*": 8.1}}, {"dose": "N2O", "gases_given_off_less_taken_up": {"N2O(g)": -15000000, "N2(g)": 15000000, "O2(g)": 7600000}, "left_after_its_purge": {"O*": 15, "N*": 8.1}}]}, "simulated_window_up_to_400_°C": {"rev-vdW-DF2": "none", "r²SCAN+rVV10": "none", "optB88-vdW": "none", "RPBE": "none", "agreement": "No functional has one.", "rev-vdW-DF2, if every adsorbate crowds every other": "none"}}